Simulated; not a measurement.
{"formula": "Fe2Ga2S5", "space_group": "P6_3/mmc", "property": "lattice thermal conductivity", "of": {"temperature_K": 300}, "method": {"name": "harmonic phonons by finite displacements in r²SCAN+rVV10", "program": "The DFT code for the forces and phonopy 4.13 for the interpolation, with our own scripts for the force constants and sums"}, "notes": ["Its magnetic state has less symmetry than its space group, as has any distortion that comes with it, which can split modes, and where it makes two kinds of one named point, the softer is listed.", "The electrons are smeared by 0.15 eV, which weakens any anomaly that comes from the Fermi surface.", "The k-points can move a metal's low modes far: in our tests a denser mesh raised one by half in one metal, and made a large imaginary one real in another.", "r²SCAN can invent an imaginary mode in a magnetic metal: in our test it gave a stable ferromagnet (hcp Co) a large one, in two programs.", "The remaining notes are on the crystal's structure and ground state.", "Without a U, r²SCAN+rVV10 can turn an insulating sulfide or selenide with moments into a metal, as r²SCAN did GaV₄S₈ in our tests, though most such metals had no gap in HSE06 either.", "r²SCAN+rVV10 can give a metal moments that are too large, or that the real one lacks, and can choose the wrong order."], "caution": "Some of these results are doubtful; see the notes after them.", "structure": {"cell": {"a": 3.638, "c": 29.57}, "sites": [["Fe", "4e", 0, 0, 0.2063], ["Ga", "4f", "1/3", "2/3", 0.5881], ["S", "2c", "1/3", "2/3", 0.25], ["S", "4f", "1/3", "2/3", 0.0537], ["S", "4f", "1/3", "2/3", 0.6624]], "relaxed_in": "r²SCAN+rVV10", "starting_structure": "a calculated one from the Materials Project"}, "values": {"conductivity_W_per_m_K": null}, "ground_state": {"method": "r²SCAN+rVV10", "program": "dft", "energy_above_hull_meV_per_atom": 41, "magnetic_order": "antiferromagnetic", "kind_of_order_is_decided_in_this_method": false}, "notes_on_the_results": {"notes": ["No conductivity was calculated, since the Boltzmann equation needs every phonon to be real.", "Harmonic force constants are symmetric, but those from this crystal's frozen waves depart from that by up to 0.88 eV/Å², where under 0.01 is usual. So the waves' forces are unsound, perhaps because the electrons didn't keep one state as the atoms moved, and they don't show whether the crystal would distort. None of the spectrum's numbers counts as a value.", "The imaginary modes weren't calculated again with more k-points, although too few can make one where the bands are steep.", "There are imaginary modes at 4 of the 6 wavevectors that were calculated. The lowest calculated mode is 251i cm⁻¹ at Γ. It has 64% of its kinetic energy on Fe, 23% on S and 13% on Ga. Fe moves furthest.", "The remaining notes are on the crystal's structure and ground state.", "The magnetic order is undecided, since the states that were compared may fill their orbitals differently.", "In its magnetic order, a distortion strains the crystal by up to 0.9% and shifts atoms by up to 0.10 Å, which is averaged out in the structure that is given."], "on_the_method": {"known_error": "This calculation's forces are unsound, so the errors that the method had in our tests don't apply to it."}}, "run_times": {"this_property": ["r²SCAN+rVV10 single point, 74 runs (spin-polarised): from 74 s (36 atoms, 100 k-points) to 34 min (72 atoms, 50 k-points) on 16 vCPUs (AMD EPYC), summing to 19 h.", "phonopy, phonon spectrum and thermal properties from given force constants (18 atoms): 3 s on 4 vCPUs (AMD EPYC).", "phonopy, phonon density of states from given force constants (18 atoms): 2 s on 4 vCPUs (AMD EPYC).", "Together these used 308 vCPU-hours."]}}